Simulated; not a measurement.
{"film": "amorphous Ga₂O₃", "gas": "Kr", "method": "Plane-wave PAW DFT in VASP 6.6.1, at Γ, in fixed periodic cells with one neutral molecule or atom of the gas. The learned potential PET-MAD-S 1.6, with D3, proposed the sites and paths, and chose the optimiser's steps. Any structure here was then relaxed on r²SCAN+rVV10's own forces, with a cutoff of 400 eV and VASP's standard PAW datasets for most non-metals. Those settings also gave the vibrations, and leave multiple bonds such as N₂'s about 1% too long. Energies are single points at those structures, with more accurate datasets and a cutoff of 600 eV, in r²SCAN+rVV10, rev-vdW-DF2, PBE0-D3(BJ) and r²SCAN. The last lacks long-range dispersion, and any of them may prefer another site or path than the first's. Spin is assumed to be absent. Energies have no zero-point or thermal term, unless they say so.", "cells": "The film is modelled by 6 periodic cells, with no surface, which were chosen from 8 for a low energy and a wide gap. First the learned potential PET-MAD-S 1.6 quenched them from the melt at a median of about 50 K/ps, with springs to keep hot anions from pairing. r²SCAN, in an earlier build of our DFT code, then aged each by keeping whichever of over 100 local disturbances lowered it, and r²SCAN+rVV10 relaxed it to zero stress. This case tried 5 of them, with their atoms relaxed again in VASP.", "check_against_measurements": "This case has no verdict of its own. r²SCAN+rVV10's medians, with zero-point energy, were compared with measurements by marks that were set beforehand. Plain, melt-quenched amorphous SiO₂ passes, against silica glass. For He, Ne, H₂, O₂, Ar and N₂ the barriers to diffusion are off by 0.11 eV (14%) on average, and the permeabilities, at 200 to 1,000 °C, by a factor of 5. With Kr too, the permeabilities' activation energies are off by 0.16 eV (19%). Ar's barriers are too high, and O₂'s and N₂'s too low. SiO₂ of ordinary density that was built by bond switching is too open: its permeabilities are about 30 times too high, and their activation energies just miss their mark of 25%. A looser set of four barriers to diffusion, whose real films may differ from these cells, is off by 44%, and misses its mark of 35%. He's in amorphous ZrSiO₄ is within 1%, and water's is too low by under 10% in SiO₂ and by about a quarter in porous SiCOH, but H₂'s in hydrogenated carbon is six times too high. Against membranes that probably have pores or defects, with no mark, the activation energies of He and H₂ in SiC:H are six to eight times too high, and in the most methylated SiCOH, He's is about 20% too high and CO₂'s a third of the measured one. So a deposited film may pass a gas far more easily than these cells do.", "known_errors": "These are of the barrier to permeation in r²SCAN+rVV10, with percentages of the values' mean size. A case's cells scatter by 0.42 eV (37%) on average, as a standard deviation, so a median of five is itself rough. In cells of 22 films, nearly all of light elements, eight k-points or single points in a second code (our DFT code) each moved it by under 0.01 eV (under 1%) on average. Relaxing at the final settings moved it by 0.02 eV (1%), mostly through one cell that fell by a fifth. In the learned potential, eight copies of the cell with one molecule lowered it by 0.04 eV (3%) on average, and by up to 0.12 eV, in the 20 that converged. A harder search from another seed gave the same value, to 0.03 eV, in 24 of 28 cells, a lower one in two, a higher one in one, and no path in one. ", "film_alone": {"atoms_in_a_cell": {"Ga": 42, "O": 63}, "density_g_per_cm3": 5.38, "median_gap_at_Γ_eV": {"r²SCAN+rVV10": 2.44, "rev-vdW-DF2": 1.9, "PBE0-D3(BJ)": 4.38, "r²SCAN": 2.48}}, "definitions": "A cell's path is the lowest that was found on which the gas can go on without end, in any one direction, through the periodic film. A window is a narrow place between two voids, and a top is a maximum of the energy along a path. The barrier to permeation is the highest top's energy minus the free gas's, and is negative where the whole path lies below that. The barrier to diffusion is that top's energy minus the cell's lowest site's, for a gas that has come to equilibrium among the sites. The gas has to stay whole, with no new covalent bond, though it may bind to a metal's ion, and H₂O, NH₃, HF and H₂ to any cation. Nothing here includes pinholes, cracks, grain boundaries, pores wider than a cell or transport after a reaction, any of which can carry far more in a real film. The potential searched the windows, dropping any hop in which the gas reacts, and it alone shows that a path joins up. DFT converged those of its tops that could be the highest, and their rivals, and then relaxed to both sides of the highest. A ring is a loop of the film's bonds at that top. The gas is followed in straight lines from the top to the minima on both sides, and may cross the smallest ring well before or after the top, which counts only if that ring is still whole. A larger ring is also named if one was found around the gas at the top. A top's lowest vibration is taken for the one along the path, and is left out. The gas's vibrations are harmonic, with the film held. One whose force constant is negative or under 0.05 eV/Å² is listed as soft, and is raised to that wherever it's used. The film's strain energy is that of its atoms as they stand, with the gas taken away, minus the relaxed film's. Two of the film's atoms count as bonded up to 0.33 Å beyond their covalent radii's sum, but not a metal to a metal, Si or Ge, nor two cations that only share an edge. A bond is listed as broken or made only if their distance also changes by more than 0.5 Å.", "cells_with_a_value": 5, "doubts": ["Some of these results are doubtful; see the notes after them."], "median_barrier_to_permeation_eV": {"r²SCAN+rVV10": 4.7, "rev-vdW-DF2": 4.79, "PBE0-D3(BJ)": 4.78, "r²SCAN": 5.1}, "methods_with_dispersion_agree_on_that": {"on_the_sign": true, "spread_eV": 0.09, "as_a_percent_of_r²SCAN+rVV10's": 2}, "median_barrier_to_diffusion_eV": {"r²SCAN+rVV10": 3.5, "rev-vdW-DF2": 3.66, "PBE0-D3(BJ)": 3.52, "r²SCAN": 3.5}, "r²SCAN+rVV10's_medians_with_the_gas's_zero-point_energy_eV": {"permeation": 4.72, "diffusion": 3.5}, "rough_permeability": {"about": "By transition-state theory at each cell's highest top alone: (kT/h) × (q_top/q_gas) × exp(−E/kT) × L²/(3V) ÷ RT. E is the barrier to permeation with no zero-point energy, L the path's repeat and V the cell's volume. q_top is the partition function of the gas's vibrations there, less the lowest, and q_gas the free ideal gas's in a unit volume, both from the bottoms of their wells. Every method takes r²SCAN+rVV10's vibrations. For a dilute gas, the flux through a film is this times the difference in pressure, divided by the thickness. It leaves out other paths and tops, tunnelling, the film's own motion and any change in the film on heating. It's therefore uncertain by a power of ten at best, and by many where the barrier is high, the film is cold or the cells differ.", "median_log10_of_mol_per_m_s_Pa": {"25 °C": {"r²SCAN+rVV10": -94.2, "rev-vdW-DF2": -95.9, "PBE0-D3(BJ)": -95.6, "r²SCAN": -101.1}, "200 °C": {"r²SCAN+rVV10": -64.8, "rev-vdW-DF2": -65.8, "PBE0-D3(BJ)": -65.6, "r²SCAN": -69.1}, "400 °C": {"r²SCAN+rVV10": -49.8, "rev-vdW-DF2": -50.5, "PBE0-D3(BJ)": -50.4, "r²SCAN": -52.9}}, "r²SCAN+rVV10's_in_each_cell": {"25 °C": [-108.8, -94.2, -90.9, -108.1, -91.8], "200 °C": [-73.9, -64.8, -62.7, -73.4, -63.3], "400 °C": [-56.2, -49.8, -48.4, -55.8, -48.8]}}, "by_cell": {"cell 1": {"search": "The potential tried 70 windows and relaxed 178 hops among 79 sites, in 77,065 force calls. The path repeats after 11.1 Å. DFT was run at 3 of its 12 tops, and at 9 of rival paths.", "highest_top": {"energy_above_the_free_gas_eV": {"r²SCAN+rVV10": 5.56, "rev-vdW-DF2": 5.4, "PBE0-D3(BJ)": 5.69, "r²SCAN": 5.97}, "r²SCAN+rVV10": {"it_is": "a converged saddle", "zero-point_energy_above_the_free_gas's_eV": 0.02, "gas's_wavenumbers_per_cm": [150, 200], "nearest_contacts_Å": "Kr···O 2.64, Kr···O 2.67, Kr···O 2.72, Kr···O 2.78, Kr···Ga 2.87, Kr···Ga 2.87", "gas's_Bader_charge": 0.01, "from_its_centre_to_the_untouched_film's_nearest_atom_Å": 1.16, "film's_largest_move_Å": "Ga 1.96", "film's_strain_energy_eV": 4.18, "part_of_that_which_stays_once_the_film_is_relaxed_without_the_gas_eV": 0.17, "film's_bonds_changed": {"broken": {"Ga–O": 5}, "made": {"Ga–O": 4}}, "film's_atoms_within_4_Å_of_that_centre": "O 1.13 -1.43 -1.91; O -0.76 2.24 -1.23; O 0.28 1.90 1.93; O -0.74 -2.67 0.20; Ga 1.24 -2.56 -0.38; Ga -1.16 0.90 2.47; O 1.43 -2.21 1.40; O -0.78 -0.87 2.74; O -2.46 1.33 1.32; Ga -2.14 1.12 -1.96; Ga 0.50 3.19 0.56; Ga -0.34 -2.65 2.04; O 2.06 1.21 -2.46; O -1.07 0.38 -3.24; Ga 2.73 -0.55 -2.02; Ga -0.24 -1.34 -3.19; Ga 0.69 2.46 -2.46; Ga -3.57 0.13 0.60; O -1.57 -2.32 -2.43; O -3.52 0.03 -1.28; Ga 1.96 1.84 2.72; O 1.90 -0.08 3.38; O 1.42 3.55 -1.08"}}, "barrier_to_diffusion_eV": {"r²SCAN+rVV10": 5.09, "rev-vdW-DF2": 4.73, "PBE0-D3(BJ)": 5.17, "r²SCAN": 5.1}, "the_step_across_that_top_in_r²SCAN+rVV10": {"gas's_move_Å": 4.7, "film's_largest_move_Å": 1.9, "smallest_ring_found_that_the_gas_passes_through": "Ga₆O₆", "top_above_the_minima_on_its_two_sides,_at_the_relaxations'_settings_eV": [3.93, 0.61]}}, "cell 2": {"search": "The potential tried 70 windows and relaxed 201 hops among 82 sites, in 74,356 force calls. The path repeats after 10.8 Å. DFT was run at 1 of its 9 tops, and at 4 of rival paths. It found a dip beside the highest, and so searched on beyond that.", "highest_top": {"energy_above_the_free_gas_eV": {"r²SCAN+rVV10": 4.7, "rev-vdW-DF2": 4.79, "PBE0-D3(BJ)": 4.78, "r²SCAN": 5.1}, "r²SCAN+rVV10": {"it_is": "a converged saddle", "zero-point_energy_above_the_free_gas's_eV": 0.02, "gas's_wavenumbers_per_cm": [140, 220], "nearest_contacts_Å": "Kr···O 2.52, Kr···O 2.73, Kr···O 2.80, Kr···O 2.86, Kr···O 2.89, Kr···Ga 2.91", "gas's_Bader_charge": 0.0, "from_its_centre_to_the_untouched_film's_nearest_atom_Å": 1.96, "film's_largest_move_Å": "O 1.53", "film's_strain_energy_eV": 3.14, "part_of_that_which_stays_once_the_film_is_relaxed_without_the_gas_eV": 1.71, "film's_bonds_changed": {"broken": {"Ga–O": 3}, "made": {"Ga–O": 5}}, "film's_atoms_within_4_Å_of_that_centre": "O 0.56 0.63 -2.37; O 1.86 -0.47 1.94; O -1.54 -1.43 1.84; O -0.37 0.59 2.77; O -2.74 0.80 0.45; Ga 0.26 2.29 -1.77; Ga 1.40 1.36 2.18; O -0.48 -2.79 -1.02; Ga 0.18 -1.43 2.67; O -2.15 -0.27 -2.30; Ga -1.42 -2.78 0.54; Ga -2.23 0.25 2.24; Ga 3.07 -0.69 0.58; O 3.11 0.43 -0.93; Ga -3.18 -0.51 -0.79; Ga -0.56 -0.73 -3.20; O -0.94 3.19 -0.75; O 0.38 -3.04 1.69; Ga 2.29 -0.12 -2.67; Ga -2.52 2.55 -0.10; O 2.94 -2.37 -0.15; O 0.45 3.04 2.21; O 2.85 2.21 1.28; O -3.13 -2.22 -0.20; O 1.15 -1.49 -3.40"}}, "barrier_to_diffusion_eV": {"r²SCAN+rVV10": 3.49, "rev-vdW-DF2": 3.38, "PBE0-D3(BJ)": 3.52, "r²SCAN": 3.5}, "the_step_across_that_top_in_r²SCAN+rVV10": {"gas's_move_Å": 1.9, "film's_largest_move_Å": 1.9, "smallest_ring_found_that_the_gas_passes_through": "Ga₆O₆", "top_above_the_minima_on_its_two_sides,_at_the_relaxations'_settings_eV": [0.12, 1.36]}}, "cell 3": {"search": "The potential tried 70 windows and relaxed 168 hops among 81 sites, in 73,729 force calls. The path repeats after 10.8 Å. DFT was run at 2 of its 13 tops, and at 2 of rival paths.", "highest_top": {"energy_above_the_free_gas_eV": {"r²SCAN+rVV10": 4.5, "rev-vdW-DF2": 4.44, "PBE0-D3(BJ)": 4.74, "r²SCAN": 4.93}, "r²SCAN+rVV10": {"it_is": "a converged saddle", "zero-point_energy_above_the_free_gas's_eV": 0.02, "gas's_wavenumbers_per_cm": [150, 240], "nearest_contacts_Å": "Kr···Ga 2.58, Kr···O 2.58, Kr···O 2.59, Kr···Ga 2.61, Kr···O 2.74, Kr···Ga 2.86", "gas's_Bader_charge": 0.02, "from_its_centre_to_the_untouched_film's_nearest_atom_Å": 1.58, "film's_largest_move_Å": "Ga 1.31", "film's_strain_energy_eV": 2.58, "part_of_that_which_stays_once_the_film_is_relaxed_without_the_gas_eV": 0.64, "film's_bonds_changed": {"broken": {"Ga–O": 4}, "made": {"Ga–O": 5}}, "film's_atoms_within_4_Å_of_that_centre": "Ga 2.52 0.06 0.52; O 1.78 -1.66 0.85; O -2.58 0.05 -0.13; Ga -1.90 1.77 -0.25; O 2.14 1.65 -0.42; Ga -2.16 -1.46 -1.16; O -0.71 -2.63 -1.11; O -0.54 2.92 0.33; O -1.37 1.69 -2.06; O -1.40 1.41 2.46; Ga 0.66 -3.30 0.13; Ga 1.19 -1.80 2.62; Ga 2.01 1.67 -2.32; O 2.65 0.72 2.34; Ga 1.38 3.51 -0.09; Ga -0.24 2.94 2.37; O 0.11 -3.20 2.03; O -2.24 -0.96 -2.92; O 3.14 0.05 -2.14; O 0.95 -1.48 -3.39; Ga -3.64 -0.92 1.17; O 0.21 -0.83 3.85"}}, "barrier_to_diffusion_eV": {"r²SCAN+rVV10": 2.91, "rev-vdW-DF2": 2.52, "PBE0-D3(BJ)": 3.09, "r²SCAN": 2.94}, "the_step_across_that_top_in_r²SCAN+rVV10": {"gas's_move_Å": 2.5, "film's_largest_move_Å": 1.0, "smallest_ring_found_that_the_gas_passes_through": "Ga₅O₅", "top_above_the_minima_on_its_two_sides,_at_the_relaxations'_settings_eV": [1.41, 0.29]}}, "cell 4": {"search": "The potential tried 72 windows and relaxed 163 hops among 76 sites, in 70,118 force calls. The path repeats after 15.1 Å. DFT was run at 4 of its 11 tops, and at 4 of rival paths.", "highest_top": {"energy_above_the_free_gas_eV": {"r²SCAN+rVV10": 5.53, "rev-vdW-DF2": 5.7, "PBE0-D3(BJ)": 5.56, "r²SCAN": 5.95}, "r²SCAN+rVV10": {"it_is": "a converged saddle", "zero-point_energy_above_the_free_gas's_eV": 0.02, "gas's_wavenumbers_per_cm": [150, 210], "nearest_contacts_Å": "Kr···O 2.53, Kr···Ga 2.69, Kr···O 2.73, Kr···O 2.73, Kr···O 2.86, Kr···Ga 2.98", "gas's_Bader_charge": 0.02, "from_its_centre_to_the_untouched_film's_nearest_atom_Å": 1.23, "film's_largest_move_Å": "O 1.54", "film's_strain_energy_eV": 4.28, "part_of_that_which_stays_once_the_film_is_relaxed_without_the_gas_eV": 0.04, "film's_bonds_changed": {"broken": {"Ga–O": 6}, "made": {"Ga–O": 6}}, "film's_atoms_within_4_Å_of_that_centre": "O 2.19 1.07 0.66; Ga -1.46 -1.71 -1.49; O -0.72 -0.33 -2.61; O -2.37 0.46 1.28; O -1.88 -2.14 0.21; Ga 2.40 1.34 -1.14; Ga 1.07 2.27 1.61; Ga -1.23 0.34 2.71; O -0.67 -1.41 2.72; O 0.42 1.20 2.99; O 2.39 -0.18 -2.20; O 1.60 -2.53 -1.66; O -3.03 -0.72 -1.45; Ga -1.00 -2.92 1.58; Ga 0.95 -0.23 -3.35; O 3.02 -1.72 0.45; Ga -3.46 -0.80 0.35; Ga 1.80 -3.17 0.04; O -0.57 3.26 1.56; Ga -2.48 0.58 -2.67; O 0.81 -3.30 1.56; O 1.27 3.66 -0.01; O 1.80 2.51 -2.42"}}, "barrier_to_diffusion_eV": {"r²SCAN+rVV10": 4.05, "rev-vdW-DF2": 3.99, "PBE0-D3(BJ)": 4.03, "r²SCAN": 4.05}, "the_step_across_that_top_in_r²SCAN+rVV10": {"gas's_move_Å": 2.4, "film's_largest_move_Å": 1.9, "smallest_ring_found_that_the_gas_passes_through": "Ga₆O₆", "top_above_the_minima_on_its_two_sides,_at_the_relaxations'_settings_eV": [2.31, 0.1]}}, "cell 5": {"search": "The potential tried 71 windows and relaxed 94 hops among 57 sites, in 45,777 force calls. The path repeats after 10.9 Å. DFT was run at 7 of its 16 tops, and at 1 of rival paths.", "highest_top": {"energy_above_the_free_gas_eV": {"r²SCAN+rVV10": 4.55, "rev-vdW-DF2": 4.73, "PBE0-D3(BJ)": 4.63, "r²SCAN": 4.97}, "r²SCAN+rVV10": {"it_is": "a converged saddle", "zero-point_energy_above_the_free_gas's_eV": 0.02, "gas's_wavenumbers_per_cm": [160, 210], "nearest_contacts_Å": "Kr···O 2.55, Kr···O 2.69, Kr···O 2.74, Kr···O 2.78, Kr···Ga 2.79, Kr···Ga 2.82", "gas's_Bader_charge": 0.01, "from_its_centre_to_the_untouched_film's_nearest_atom_Å": 1.69, "film's_largest_move_Å": "O 1.20", "film's_strain_energy_eV": 2.92, "part_of_that_which_stays_once_the_film_is_relaxed_without_the_gas_eV": 0.56, "film's_bonds_changed": {"broken": {"Ga–O": 3}, "made": {"Ga–O": 4}}, "film's_atoms_within_4_Å_of_that_centre": "O 0.50 0.93 2.33; O 1.68 0.64 -2.00; O -1.13 -0.14 -2.50; O -1.09 -1.94 1.68; Ga -1.83 -2.11 -0.05; Ga 0.05 1.47 -2.41; O -0.62 -2.53 -1.34; Ga 2.73 -0.58 -1.05; O -1.48 2.16 -1.45; Ga -0.93 -0.35 2.91; O 2.98 -0.35 0.69; O -3.01 -0.64 -0.25; Ga -2.63 0.66 -1.62; Ga 2.28 0.41 2.18; Ga -0.73 2.44 2.50; O -0.11 3.52 1.04; O 0.79 3.14 -1.77; Ga -0.69 3.71 -0.72; O 2.54 -2.14 -2.06; O -2.84 -0.40 2.71"}}, "barrier_to_diffusion_eV": {"r²SCAN+rVV10": 3.5, "rev-vdW-DF2": 3.66, "PBE0-D3(BJ)": 3.27, "r²SCAN": 3.44}, "the_step_across_that_top_in_r²SCAN+rVV10": {"gas's_move_Å": 2.4, "film's_largest_move_Å": 1.7, "smallest_ring_found_that_the_gas_passes_through": "Ga₆O₆", "top_above_the_minima_on_its_two_sides,_at_the_relaxations'_settings_eV": [0.34, 1.6]}}}, "notes_on_the_results": {"doubts": ["The search in cell 1 stopped at its limit, so a lower path is more likely to have been missed there.", "In r²SCAN+rVV10 the gas stops in a dip beside cell 2's highest top, and the top beyond that dip wasn't found, so the value is only a lower bound for that path.", "The search in cell 2 stopped at its limit, so a lower path is more likely to have been missed there.", "The search in cell 3 stopped at its limit, so a lower path is more likely to have been missed there.", "The search in cell 4 stopped at its limit, so a lower path is more likely to have been missed there."]}, "run_times": ["r²SCAN+rVV10 relaxation and vibrations of the free gas, in VASP (1 atoms): 47 s on 16 vCPUs (AMD EPYC).", "single points in r²SCAN+rVV10, then rev-vdW-DF2, then r²SCAN, then PBE0-D3(BJ), in VASP, 16 runs (1 to 106 atoms): 177 to 5,456 s each on 16 vCPUs (AMD EPYC, Intel Xeon).", "r²SCAN+rVV10 relaxation of the film alone, in VASP, 14 runs (105 atoms): 362 to 3,041 s each on 16 vCPUs (AMD EPYC, Intel Xeon).", "the search for sites and paths with the learned potential PET-MAD-S 1.6, 5 runs (106 atoms): 6,487 to 11,968 s each on 16 vCPUs (AMD EPYC).", "r²SCAN+rVV10 relaxation of the gas at a site, in VASP, 10 runs (106 atoms): 332 to 761 s each on 16 vCPUs (AMD EPYC, Intel Xeon).", "r²SCAN+rVV10 search for the saddle at a top, in VASP, 38 runs (106 atoms): 620 to 7,987 s each on 16 vCPUs (AMD EPYC, Intel Xeon).", "r²SCAN+rVV10 relaxations from both sides of the highest top, in VASP, 5 runs (106 atoms): 2,260 to 4,127 s each on 16 vCPUs (AMD EPYC, Intel Xeon).", "single points in r²SCAN+rVV10, in VASP, 10 runs (105 atoms): 506 to 2,210 s each on 16 vCPUs (AMD EPYC, Intel Xeon).", "r²SCAN+rVV10 vibrations of the gas in the held film, in VASP, 10 runs (106 atoms): 724 to 1,232 s each on 16 vCPUs (AMD EPYC, Intel Xeon)."]}